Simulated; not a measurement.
{"formula": "Al3Si2O7(OH)3", "space_group": "P-1", "property": "effective masses", "method": {"name": "r²SCAN without spin–orbit coupling or phonons, as the bare bands' conductivity masses, averaged over each edge's carriers at 300 K", "program": "The DFT code and BoltzTraP2 26.3.1", "known_error": "We have no test on bands as narrow as its holes', whose masses depend strongly on the functional, and whose real carriers often hop as small polarons, while in our tests the electrons' masses of 12 semiconductors were 8% off HSE06's."}, "notes": ["A carrier's mass is the harmonic mean over directions.", "The distance to the next band is the least at one k-point, among the states within 0.1 eV of the edge.", "Coordinates of k are in the reciprocal axes of the conventional cell.", "The remaining notes are on the crystal's structure and ground state.", "The gap in r²SCAN is typically 20 to 30% too narrow, by our tests."], "values": {"electron_mass_mₑ": 0.43, "electron_masses_by_direction_mₑ": {"at 9° from c": 0.42, "at 18° from [110]": 0.43, "at 25° from [1−10]": 0.45}, "electron_density_of_states_mass_mₑ": 0.43, "effective_density_of_conduction_states_at_300_K_per_cm3": 7.1e+18, "conduction_bottom_at": "Γ", "distance_to_the_next_conduction_band_eV": 2.55, "hole_mass_mₑ": 4.5, "hole_masses_by_direction_mₑ": {"at 18° from [110]": 2.8, "at 12° from [1−11]": 4.8, "at 14° from [10−1]": 11}, "hole_density_of_states_mass_mₑ": 5.9, "effective_density_of_valence_states_at_300_K_per_cm3": 3.6e+20, "valence_top_at": "zone-boundary point k = (0.5, 0.5, 0.5)", "distance_to_the_next_valence_band_eV": 0.0}, "structure": {"cell": {"a": 6.096, "b": 7.276, "c": 7.722, "alpha": 64.41, "beta": 88.66, "gamma": 87.02}, "sites": [["Al", "2i", 0.1472, 0.1512, 0.3963], ["Al", "2i", 0.2849, 0.2526, 0.0082], ["Al", "2i", 0.3519, 0.3489, 0.6059], ["H", "2i", 0.1108, 0.5017, 0.1292], ["H", "2i", 0.1979, 0.7668, 0.0127], ["H", "2i", 0.3804, 0.996, 0.8688], ["Si", "2i", 0.1413, 0.7781, 0.2944], ["Si", "2i", 0.3655, 0.7258, 0.7102], ["O", "2i", 0.0697, 0.756, 0.0983], ["O", "2i", 0.0716, 0.282, 0.5636], ["O", "2i", 0.1387, 0.3609, 0.153], ["O", "2i", 0.1587, 0.888, 0.6035], ["O", "2i", 0.2115, 0.011, 0.232], ["O", "2i", 0.2968, 0.4902, 0.772], ["O", "2i", 0.3418, 0.6105, 0.3976], ["O", "2i", 0.3601, 0.1381, 0.8473], ["O", "2i", 0.4265, 0.2174, 0.4404], ["O", "2i", 0.4336, 0.7526, 0.8999]], "relaxed_in": "r²SCAN", "starting_structure": "a measured one from the Crystallography Open Database"}, "ground_state": {"method": "r²SCAN", "program": "dft", "energy_above_hull_meV_per_atom": 11, "magnetic_order": "none"}, "notes_on_the_results": {"notes": ["The remaining notes are on the crystal's structure and ground state.", "The crystal's relaxation began in space group P1 with 36 atoms in the primitive cell, and ended within 0.03 Å of the higher symmetry of space group P-1."]}, "run_times": {"this_property": ["r²SCAN single point with band energies, 5 runs (36 atoms, 36 k-points): from 28 s (bands at 91 k-points) to 52 s (bands at 320 k-points) on 16 vCPUs (AMD EPYC), summing to 3.5 min.", "BoltzTraP2, band interpolation and Boltzmann transport (36 atoms, 7 bands, 609 irreducible k-points): 8 s on 4 vCPUs (Intel Xeon).", "Together these used 57 vCPU-minutes."]}}